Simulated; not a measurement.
{"formula": "PdPt3Cu6", "space_group": "P2_1/m", "property": "orbital make-up of the electronic states", "method": {"name": "r²SCAN, with Löwdin's projections of the states", "program": "our DFT code", "known_error": "In our tests on 61 crystals, our DFT code and VASP agreed within 0.05 eV on a centre and 1 point on a share nine times in ten, but another choice of orbitals often changes a share by 10 to 60% of itself, and typically moves a centre by 0.1 eV, or by 0.3 for an early metal's d and 0.7 for a metal's p."}, "notes": ["Our DFT code projects the states on free atoms' orbitals, made orthogonal by Löwdin's method, and our own script averages over energy, so counts and shares are approximate.", "A shell's centre is the mean energy of the middle 80% of its filled states, over all its element's atoms, and its marks are the means around their 10% and 90% points. Its count includes its share of the bonds, so a formally empty shell has one too.", "Energies are from the Fermi level, and states are counted down to −12 eV. A shell may have gaps between its marks, so its centre is a mean and needn't be a level. Weight in a distant band can pull a mark far out, and the centre too.", "Densities of states are of both spins, and are converged to about 5%, except beside narrow peaks and in dips. Those at the Fermi level are averaged over about 0.1 eV, so beside a steep edge they take in its tail.", "The rest of the states lies in shells that aren't named, such as most elements' outer s, or in no orbital, as between the atoms. Most metals' empty p shells aren't projected on, so their neighbours' counts and shares take in part of that weight.", "These states are calculated without spin–orbit coupling, which would split Pt 5d."], "values": {"filled_shells": {"Pd 4d": {"electrons_per_atom": 9.5, "centre_eV": -2.64, "lower_mark_eV": -4.6, "upper_mark_eV": -0.7}, "Pt 5d": {"electrons_per_atom": 9.2, "centre_eV": -3.09, "lower_mark_eV": -5.5, "upper_mark_eV": -0.6}, "Cu 3d": {"electrons_per_atom": 9.8, "centre_eV": -2.38, "lower_mark_eV": -4.2, "upper_mark_eV": -1.0}}, "states_at_the_fermi_level_per_eV_per_atom": 0.43, "mean_states_per_eV_per_atom_in_ranges_from_the_fermi_level": {"−1.5 to 0 eV": 1.66, "−0.3 to 0 eV": 0.68, "0 to 0.3 eV": 0.35, "0 to 1.5 eV": 0.27}, "shares_at_the_fermi_level_percent": {"Pt 5d": 34, "Cu 3d": 28, "Pd 4d": 6, "the rest": 32}, "states_at_the_fermi_level_per_eV_per_atom_of_its_element": {"Pd 4d": 0.26, "Pt 5d": 0.48, "Cu 3d": 0.21}}, "structure": {"cell": {"a": 8.072, "b": 3.843, "c": 8.447, "beta": 93.58}, "sites": [["Pd", "2e", 0.053, 0.25, 0.3942], ["Pt", "2e", 0.2452, 0.25, 0.0079], ["Pt", "2e", 0.4471, 0.25, 0.5994], ["Pt", "2e", 0.6541, 0.25, 0.199], ["Cu", "2e", 0.1439, 0.25, 0.7026], ["Cu", "2e", 0.3488, 0.25, 0.2988], ["Cu", "2e", 0.5521, 0.25, 0.8983], ["Cu", "2e", 0.7525, 0.25, 0.5042], ["Cu", "2e", 0.8501, 0.25, 0.7999], ["Cu", "2e", 0.9517, 0.25, 0.0976]], "relaxed_in": "r²SCAN", "starting_structure": "a calculated one from the Alexandria database"}, "ground_state": {"method": "r²SCAN", "program": "our DFT code", "energy_above_hull_meV_per_atom": 18, "magnetic_order": "none"}, "notes_on_the_results": {"notes": ["Within 1.5 eV of the Fermi level the density of states, per eV and atom and averaged over about 0.1 eV, is highest (2.60) at −1.40 eV. Within 1.5 eV of the Fermi level it is lowest (0.21) at +1.15 eV."]}, "run_times": {"this_property": ["Our DFT code, r²SCAN single point with density of states (20 atoms, 225 k-points, 1,088-point k-mesh for the density of states): 4.1 min on 16 vCPUs (Intel Xeon)."]}}